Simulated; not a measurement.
{"formula": "CoGa2Se4", "space_group": "I-4", "property": "orbital make-up of the electronic states", "method": {"name": "r²SCAN, with Löwdin's projections of the states", "program": "our DFT code", "known_error": "In our tests on 61 crystals, our DFT code and VASP agreed within 0.05 eV on a centre and 1 point on a share nine times in ten, but another choice of orbitals often changes a share by 10 to 60% of itself, and typically moves a centre by 0.1 eV, or by 0.3 for an early metal's d and 0.7 for a metal's p."}, "notes": ["Our DFT code projects the states on free atoms' orbitals, made orthogonal by Löwdin's method, and our own script averages over energy, so counts and shares are approximate.", "A shell's centre is the mean energy of the middle 80% of its filled states, over all its element's atoms, and its marks are the means around their 10% and 90% points. Its count includes its share of the bonds, so a formally empty shell has one too.", "Energies are from the valence-band top, and states are counted down to −12 eV, or −17 for Ga 4s, Ga 4p and Se 4p. A shell may have gaps between its marks, so its centre is a mean and needn't be a level. Weight in a distant band can pull a mark far out, and the centre too.", "The shares of the highest filled and the lowest empty state are means over any states that are degenerate with them. Those within 0.3 eV can differ, since a flatter band nearby can outweigh that state.", "The rest of the states lies in shells that aren't named, such as most elements' outer s, or in no orbital, as between the atoms. Most metals' empty p shells aren't projected on, so their neighbours' counts and shares take in part of that weight.", "These states are calculated without spin–orbit coupling, which would split Se 4p.", "The remaining notes are on the crystal's structure and ground state.", "r²SCAN can choose the wrong magnetic order, or give one to a crystal that really has none."], "caution": "The crystal's structure or ground state is in some doubt; see the notes after the results.", "values": {"filled_shells": {"Co 3d": {"electrons_per_atom": 7.4, "centre_eV": -2.28, "lower_mark_eV": -4.0, "upper_mark_eV": -0.5}, "Ga 4s": {"electrons_per_atom": 1.0, "centre_eV": -7.11, "lower_mark_eV": -13.3, "upper_mark_eV": -4.0}, "Ga 4p": {"electrons_per_atom": 1.7, "centre_eV": null, "lower_mark_eV": null, "upper_mark_eV": -1.5}, "Se 4p": {"electrons_per_atom": 4.5, "centre_eV": -2.53, "lower_mark_eV": -5.4, "upper_mark_eV": -0.6}}, "shares_within_0.3_eV_of_the_valence_band_top_percent": {"Se 4p": 61, "Co 3d": 33, "Ga 4p": 3, "Ga 4s": 1, "the rest": 3}, "shares_within_0.3_eV_of_the_conduction_band_bottom_percent": {"Co 3d": 70, "Se 4p": 16, "Ga 4p": 4, "Ga 4s": 3, "the rest": 6}, "shares_of_the_highest_filled_state_percent": {"Se 4p": 79, "Co 3d": 16, "Ga 4p": 2, "the rest": 3}, "shares_of_the_lowest_empty_state_percent": {"Co 3d": 72, "Se 4p": 11, "Ga 4p": 8, "Ga 4s": 2, "the rest": 7}}, "structure": {"cell": {"a": 5.534, "c": 10.927}, "sites": [["Co", "2a", 0, 0, 0], ["Ga", "2b", 0, 0, 0.5], ["Ga", "2c", 0, 0.5, 0.25], ["Se", "8g", 0.2387, 0.2596, 0.8698]], "relaxed_in": "r²SCAN", "starting_structure": "a calculated one from the Alexandria database"}, "ground_state": {"method": "r²SCAN", "program": "our DFT code", "energy_above_hull_meV_per_atom": 0, "magnetic_order": "antiferromagnetic"}, "notes_on_the_results": {"notes": ["Part of Ga 4p lies far down, among the s bands, which pull its lower mark down to −12.9 eV, and can pull its centre too, which comes out at −5.55 eV, so neither is given as a value.", "The remaining notes are on the crystal's structure and ground state.", "Without a U, the gap in r²SCAN of a compound with moments on an open d shell can be several times too narrow."]}, "run_times": {"this_property": ["Our DFT code, r²SCAN single point with density of states (14 atoms, 60 k-points, 594-point k-mesh for the density of states, spin-polarised): 2.2 min on 16 vCPUs (AMD EPYC)."]}}